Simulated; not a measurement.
{"formula": "ZrMoC2", "space_group": "R-3m", "property": "optical response and colour of a metal", "method": {"name": "r²SCAN", "program": "dft", "known_error": "In our tests on 21 metals, its reflectance near 633 nm missed the measured one by 4 percentage points in the median, but by 19 to 28 in copper, TiN and AuAl₂, and in an earlier test by 38 in VN."}, "notes": ["The spectrum is that of independent particles, without local fields or spin–orbit coupling. The free electrons' damping isn't calculated, but taken as 0.1 eV. The transitions between bands are smeared by 0.1 eV, and their lifetimes, which would smooth peaks and dips, are left out.", "A reflectance is a flat surface's at normal incidence, and the colour is that of its mirror reflection in daylight. They and ε are means over polarisations. The film is free-standing and has that mean ε, and the sunlight is AM1.5G. The sphere is far smaller than the wavelength, and a value for a range is a mean over photon energy.", "The lowest plasmon is taken as the first energy at which ε₁ rises through zero with an ε₂ under 2, or under 5 if that zero is sharp. The strongest peak of energy loss can lie far higher. Over 8 eV ε₁ often grazes zero, so the plasmon can be many eV wide, and another zero could have counted. Its energy hasn't been tested against measurement."], "values": {"unscreened_plasma_energy_of_free_electrons_eV": 4.51, "least_unscreened_plasma_energy_over_polarisations_eV": 4.02, "polarisation_of_plasmon_and_onset": "across c", "lowest_plasmon_eV": 18.24, "interband_onset_eV": null, "reflectance_percent": {"450 nm": 44, "550 nm": 52, "633 nm": 49, "650 nm": 51}, "permittivity_at_633_nm": {"ε1": 0.55, "ε2": 17}, "interband_ε2": {"0.5 eV": 13, "0.75 eV": 33, "1 eV": 44, "1.25 eV": 38, "1.5 eV": 30, "2 eV": 16, "3 eV": 12, "5 eV": 13}, "colour_CIELAB": {"L*": 76, "a*": -3, "b*": 6, "C*": 7}, "sunlight_absorbed_by_an_opaque_piece_percent": 44, "daylight_through_a_10_nm_film_percent": 27, "width_of_hyperbolic_range_eV": 0.0, "absorption_of_a_small_sphere_in_water_um2_per_um3": {"400 to 700 nm": 15, "700 to 1350 nm": 4.4}, "mean_interband_ε2_from_800_to_2500_nm": 35}, "structure": {"cell": {"a": 3.189, "c": 15.683}, "sites": [["Zr", "3a", 0, 0, 0], ["Mo", "3b", 0, 0, 0.5], ["C", "6c", 0, 0, 0.2449]], "relaxed_in": "r²SCAN", "starting_structure": "a calculated one from the Materials Project"}, "ground_state": {"method": "r²SCAN", "program": "dft", "energy_above_hull_meV_per_atom": 103, "magnetic_order": "none"}, "notes_on_the_results": {"notes": ["The free electrons' plasma energy is 4.51 eV (4.7 across c and 4.0 along c). The plasmon is given for light polarised across c, where the crystal conducts best. That polarisation's ε₁ first rises through zero at 0.60 eV, but with an ε₂ of 24 that is too damped to count as a plasmon. The lowest zero that is sharp, or has little loss, is the plasmon at 18.24 eV.", "Up to 8 eV, the mean ε₂ of the transitions between bands has local peaks of 53 at 0.9 eV and 17 at 4.0 eV. For light polarised across c, the ε₂ of the transitions between bands is already over 1 at 0.3 eV, the lowest energy that is looked at, so no onset is given. A clear window, in which it stays under 1 just above the plasmon, is looked for only where the plasmon lies under 5 eV.", "At 633 nm, by axis, ε is −1.1 + 19i across c and 3.8 + 11i along c. Depending on the polarisation, it reflects 54% across c and 39% along c, a contrast of 15 points.", "Between 0.5 and 5 eV, a small sphere of it in water absorbs with its most prominent peak at 3.00 eV, where its cross-section for each volume is 21 μm² per μm³ and ε is 2.5 + 11i for the polarisation that absorbs most. By 5 eV that cross-section has risen further, to 35. The sphere's plasmon needs ε₁ near −3.5 and a small ε₂.", "From 1.85 eV to 2.63 eV, ε₁ is negative for one polarisation and positive for another, and that is the widest of several such stretches. But to count as hyperbolic it has to be larger in size than ε₂ in both, and no such range is 0.05 eV wide. Within that stretch it comes nearest at 2.32 eV, where ε is −3.4 + 17i across c and 7.7 + 15i along c.", "The remaining notes are on the crystal's structure and ground state.", "The crystal lies 103 meV per atom above another structure of this formula, one from our own calculations in space group P6_3/mmc."]}, "run_times": {"this_property": ["r²SCAN single point with independent-particle optics (4 atoms, 1,372 k-points, 26 empty bands): 4.1 min on 4 vCPUs (AMD EPYC)."]}}